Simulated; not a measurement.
{"formula": "PtV2S6", "space_group": "C2/m", "property": "one free layer's structure and bands, and the energy to peel it off the crystal", "method": {"name": "r²SCAN+rVV10", "program": "dft", "known_error": "In our tests its exfoliation energies lay within the wide scatter of measurements for three crystals and 35% under the one measurement for a fourth, and of gapless layers only graphene has been compared, whose work function it put 0.3 eV too low."}, "notes": ["The layer's values leave out spin–orbit coupling.", "The shortest contact between the crystal's layers is S–S.", "The layer was relaxed with about 14 Å of vacuum between its images, keeping its symmetry, and wasn't tested for distortions or unstable vibrations. Its cell is converged to about 0.3% by its stress, with any steps made between relaxations in fixed cells.", "The space group and the ground state are the bulk crystal's, as are the sizes of the errors in the later notes, though their warnings about the method hold for the layer too."], "caution": "Some of these results are doubtful; see the notes after them.", "values": {"exfoliation_energy_meV_per_Å2": 25.4, "exfoliation_energy_meV_per_atom": 77, "layer_band_gap_eV": 0.0, "layer_states_at_fermi_level_per_eV_per_atom": 0.21, "layer_band_overlap_eV": 0.24, "layer_work_function_eV": 5.65, "layer_magnetic_order": "none", "layer_thickness_between_outermost_nuclei_Å": 3.52, "layer_strain_when_freed_percent": {"least": -0.3, "greatest": -0.1}, "layer_spacing_in_the_crystal_Å": 5.78, "shortest_contact_between_layers_Å": 3.36}, "structure": {"free_layer": {"layer_group_in_its_standard_setting": "c2/m11", "cell": {"a": 3.073, "b": 9.001, "gamma": 99.83}, "columns": ["element", "x", "y", "height_Å"], "atoms": [["Pt", 0.0, 0.0, 0.0], ["V", 0.3494, 0.6989, -0.377], ["V", 0.6506, 0.3011, 0.377], ["S", 0.9141, 0.8281, -1.76], ["S", 0.1094, 0.2187, -1.281], ["S", 0.7589, 0.5179, -1.197], ["S", 0.2411, 0.4821, 1.197], ["S", 0.8907, 0.7813, 1.281], ["S", 0.0859, 0.1719, 1.76]], "relaxed_in": "r²SCAN+rVV10"}, "bulk_crystal": {"cell": {"a": 11.778, "b": 3.076, "c": 9.664, "beta": 115.46}, "sites": [["Pt", "2a", 0, 0, 0], ["V", "4i", 0.321, 0, 0.7063], ["S", "4i", 0.013, 0, 0.2473], ["S", "4i", 0.2179, 0, 0.1339], ["S", "4i", 0.3319, 0, 0.4554]], "relaxed_in": "r²SCAN+rVV10", "starting_structure": "a calculated one from the Alexandria database"}}, "ground_state": {"method": "r²SCAN+rVV10", "program": "dft", "energy_above_hull_meV_per_atom": 86, "magnetic_order": "none"}, "notes_on_the_results": {"notes": ["The layer's bands overlap only slightly, and the method makes gaps too narrow, so the real layer may have one."]}, "run_times": {"this_property": ["r²SCAN+rVV10 single point, 15 runs (9 atoms): from 9 s (108 k-points, cell with vacuum) to 34 s (1,296 k-points) on 16 vCPUs, summing to 5.5 min.", "r²SCAN+rVV10 relaxation in a fixed cell, 4 runs (9 atoms, 108 k-points, cell with vacuum): from 13 s (4 steps) to 19 s (5 steps) on 16 vCPUs (AMD EPYC), summing to 61 s.", "r²SCAN+rVV10 single point with band energies, 2 runs (9 atoms, 108 k-points, cell with vacuum): 13 s (bands at 49 k-points) and 17 s (bands at 164 k-points) on 16 vCPUs (AMD EPYC).", "Together these used 1.9 vCPU-hours."]}}